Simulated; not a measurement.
{"formula": "VBO4", "space_group": "P-1", "property": "refractive index and optical absorption", "method": {"name": "r²SCAN by independent particles, moved to HSE06's gap, without excitons, local fields, phonons or spin–orbit coupling", "program": "dft", "known_error": "In our tests on 54 crystals with direct gaps over 1.2 eV, it missed the refractive index measured below the gap by 3% on average, while Abbe numbers were about a quarter too high, and absorption near the edge was often only half the measured."}, "notes": ["The onsets share the error of HSE06's gap. In our tests on 35 oxides of early transition metals to which it gave over 4 eV, HSE06's gap was always wider than the measured one, mostly an edge of absorption, by 1.0 eV on average.", "Coordinates of k are in the reciprocal axes of the conventional cell.", "The remaining notes are on the crystal's structure and ground state.", "In our tests on thirteen oxides of pentavalent V, the gap in r²SCAN was from 13% narrower than the measured one to 30% wider, and more often wider."], "structure": {"cell": {"a": 7.872, "b": 7.894, "c": 8.219, "alpha": 106.56, "beta": 116.89, "gamma": 93.32}, "sites": [["V", "2i", -0.0034, 0.3497, 0.2343], ["V", "2i", 0.3087, 0.1876, 0.9009], ["V", "2i", 0.4314, 0.7805, 0.5337], ["B", "2i", 0.0041, 0.7424, 0.4332], ["B", "2i", 0.3165, 0.9262, 0.1031], ["B", "2i", 0.3927, 0.4595, 0.2462], ["O", "2i", -0.0088, 0.2354, 0.3808], ["O", "2i", 0.0614, 0.4512, 0.6879], ["O", "2i", 0.1317, 0.1604, 0.6702], ["O", "2i", 0.1594, 0.7671, 0.0117], ["O", "2i", 0.2003, 0.8115, 0.4696], ["O", "2i", 0.2238, 0.4027, 0.2663], ["O", "2i", 0.2391, 0.0522, 0.9975], ["O", "2i", 0.344, 0.4076, 0.0447], ["O", "2i", 0.387, 0.0221, 0.3112], ["O", "2i", 0.4676, 0.6535, 0.3469], ["O", "2i", 0.4587, 0.6436, 0.6649], ["O", "2i", 0.4808, 0.867, 0.0823]], "relaxed_in": "r²SCAN", "starting_structure": "a calculated one from the Alexandria database"}, "values": {"refractive_index_at_long_wavelengths": 2.01, "electronic_permittivity": 4.04, "refractive_index_at_589_nm": 2.08, "refractive_index_at_589_nm_by_polarisation": {"at 40° from b": 2.06, "at 46° from c": 2.07, "at 34° from a": 2.1}, "birefringence_at_long_wavelengths": 0.042, "birefringence_at_589_nm": 0.049, "abbe_number": 20, "onset_of_direct_absorption_at_1_per_μm_eV": 4.25, "onset_above_band_gap_eV": 0.06, "onset_of_direct_absorption_at_10_per_μm_eV": 4.64, "direct_absorption_at_589_nm_per_μm": 0, "efficiency_of_an_ideal_solar_cell_0.5_μm_thick_by_direct_absorption_percent": 0.0}, "ground_state": {"method": "r²SCAN", "program": "dft", "energy_above_hull_meV_per_atom": 47, "magnetic_order": "none"}, "notes_on_the_results": {"notes": ["Every transition is moved up by 1.22 eV, which makes the least direct gap 4.23 eV, as in HSE06. The band gap in HSE06 is 4.18 eV, and without phonons nothing is absorbed between the two.", "The transition across r²SCAN's least direct gap, at the zone-boundary point k = (0, 0.5, −0.5), is forbidden or nearly so: its Kane energy 2|p|²/m is under 0.01 eV. The first transition at that point whose mean Kane energy is 1 eV or more lies 1.08 eV higher.", "Some polarisation reaches 1 per μm at 4.23 eV, and at 4.42 eV all of them do, a spread of 0.19 eV. The first polarisation lies at 48° from b and the last at 28° from c, 71° apart.", "Up to 11 eV, the mean ε₂, smoothed by 0.1 eV, has peaks of 5.9 at 5.2 eV and 6.2 at 7.0 eV.", "The remaining notes are on the crystal's structure and ground state.", "Another structure of this formula, one from the Materials Project in space group I-4, lies 30 meV per atom below the crystal."]}, "run_times": {"this_property": ["HSE06 single point with band energies (36 atoms, 3×3×3 k-mesh, bands at 7 k-points): 43 s on 32 vCPUs (Intel Xeon).", "r²SCAN single point with independent-particle optics (36 atoms, 48 k-points, 247 bands, k·p interpolation between the k-points): 96 s on 16 vCPUs (Intel Xeon).", "r²SCAN single point with independent-particle optics (36 atoms, 48 k-points, 1 k-point for the optics, 84 empty bands): 47 s on 16 vCPUs (Intel Xeon).", "Together these used 61 vCPU-minutes."]}}